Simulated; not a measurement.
{"step": "Ir(C2H4)2(Cp)* → Ir(cyclo[CCHCHCHCH])(C2H4)2* + H*", "covered_by": "(Cp)*, 2 in the cell, or 1.2 a nm²", "abbreviations": {"Cp": "cyclopentadienyl, C5H5"}, "face": "Ir(111)", "about": "Part of a network of reactions for the thermal atomic layer deposition of Ir on itself. The slab was cut from the crystal at rev-vdW-DF2's lattice (a = 3.859 Å), and is 11.1 Å thick, with its lowest 67% of atoms held. In rev-vdW-DF2's tests of this slab with Cl, CO and an adatom, a finer k-mesh than the energies' moved an energy of adsorption by up to 0.02 eV (1.0%), a wider cell (where the site was the same) by 0.05 eV (2.3%), and more held layers by 0.06 eV (2.9%), where the percentages are of those energies' mean size.", "method": "Plane-wave PAW DFT in our DFT code. rev-vdW-DF2 made the structures and vibrations, from starts that learned potentials proposed, and r²SCAN+rVV10, optB88-vdW and RPBE are single points on those structures. optB88-vdW is close kin to rev-vdW-DF2, so their agreement shows little. RPBE has no dispersion, so it binds large fragments too weakly, to the slab and to each other. A star marks what is adsorbed. Energies are electronic, with no zero-point energy unless they say so. PET-MAD ran with D3 dispersion. The slab is Ir150, with its lowest 100 atoms held, in a cell of 1.61 nm² by 30 Å, with a dipole correction. Its k-mesh is 2×2 shifted for structures and 3×3 shifted for energies, which are extrapolated from a Gaussian smearing of 0.2 eV. Each energy had a search for lower electronic states. rev-vdW-DF2's also tested for a magnet, and the other methods have spin only where it found one. In a bond or a structure the slab's atoms are marked (s) and the layer's (l), and z is from the slab's highest atom under the layer alone. Atoms count as bonded within 1.22 times the sum of their covalent radii plus 0.1 Å, and hollows of different stacking aren't told apart. Wavenumbers are with the slab held still, so by the reduced mass the stretch of a bond to one of its atoms is too low, by up to about half where that atom is much the lighter. The layer is held still too, so the stretch of a heavy atom's bond to one of its light atoms can be several times too low. The layer's copies are spectators, and whatever the equation names is added to them. Every structure has that same count, which stay whole on the slab but are arranged anew, and its energy is taken against the layer alone, as its own search arranged it, which needn't be the lowest way. What is added can squeeze the spectators into the rest of a small cell, which can cost more than on a wide face at this coverage. Only a metal atom that is added, bare or in a complex, may bond to spectators, and not if one of its ligands is their like. Any other bond to one counts as another species, and so as another step. Whether such a layer would form, or last at a process's temperature, isn't tested here. Each reactant and product is at its lowest found, in a cell of its own with the whole layer. But Ir(C2H4)2(Cp)* was sought by landing the free molecule, so a lower form may lie behind a barrier. A path may pass through such a form, and the values still count from the given one.", "the_layer_alone_in_rev-vdW-DF2": {"copies_by_their_bonds": {"C to 1 Ir (×5)": 2}}, "search": "The learned potential PET-MAD began 18 scans and 40 guesses with the bonds half made, tried tops in 64 further arrangements of the spectators, and refined the lowest. DFT tried 3 of its lowest paths, and a lower one may exist. Moves between sites, of the spectators too, are taken to be faster than the step.", "known_errors": ["Against 15 barriers of small molecules on Ru, Rh, Ir and NiAl, derived from measurements (three are those of functionals that match molecular beams, one of them RPBE), the mean absolute error was 0.41 eV (46% of the mean size) in rev-vdW-DF2, 0.50 (55%) in r²SCAN+rVV10, 0.35 (39%) in optB88-vdW and 0.16 (18%) in RPBE. On average rev-vdW-DF2 put the 7 from the gas 0.56 eV (77%) too low, the 5 splittings on the surface 0.29 eV (31%) too low and the 3 recombinations 0.28 eV (22%) too high. In rev-vdW-DF2, 29 differences between them of over 0.2 eV (0.87 on average) were 58% off, and 86% had the right sign. So rev-vdW-DF2 missed our pass mark (0.2 eV and 25%, with differences under 50% off and 85% right in sign). RPBE met it. Trends between faces are barely tested. No measured case had a halogen, a precursor or a large ligand, or was on Mo or a silicide.", "In all 26 whole reactions that were checked against tabulated enthalpies (of metal halides, carbonyls and RuO₄), all four methods put the way from the gaseous precursor to the film too far uphill, by a mean 1.6 to 1.9 eV a molecule (47% to 57% of the mean size). Their spread doesn't show this error, and how it's shared among the steps is unknown.", "That check is of clean faces. Among spectators only two values were checked, water's binding among O on Ru and CO's barrier to burning among O on Rh (with 0.44 of a layer, against the measured 0.5), and the mean absolute error was 0.18 eV (20% of the mean size) in rev-vdW-DF2, 0.33 (37%) in r²SCAN+rVV10, 0.18 (21%) in optB88-vdW and 0.27 (30%) in RPBE. These are too few for a pass.", "A lower arrangement may exist. A fragment that is no step's reactant has seldom had such a start.", "Of 161 random states and tops on covered faces, a search twice as long from another seed found one lower by over 0.1 eV for 29 (18%), by 1.12 eV at most, and only a higher one for 25. It found one for 1 of the 2 that had none.", "In 14 random cases with no spin in the narrower cells, VASP's r²SCAN+rVV10 gave the saddles' heights over their two ends within 0.008 eV of this program's on average (1.0% of their mean size), and 0.04 eV at worst."], "outcome": "The top is a saddle that was converged on DFT's forces, with a negative curvature along its mode. DFT relaxations from its two sides gave the structures before and after it. Those could stop at 0.05 eV/Å, so either may be a shelf and no true minimum.", "top_above_the_reactants_eV": {"covered": {"rev-vdW-DF2": 0.26, "r²SCAN+rVV10": 0.17, "optB88-vdW": 0.4, "RPBE": 0.6, "range": "0.43 eV, 120% of their mean size (0.23 eV without RPBE)"}}, "top_above_the_free_molecule_eV": {"covered": {"rev-vdW-DF2": -0.58, "r²SCAN+rVV10": -0.9, "optB88-vdW": -0.64, "RPBE": 1.02, "range": "1.92 eV, 245% of their mean size (0.32 eV without RPBE)", "signs": "differ, but only by RPBE's"}}, "rates": {"about": "By transition-state theory, at kT/h over the highest in free energy of the top and the two sides, with no tunnelling, diffusion or count of equivalent paths. Where two fragments meet, a constant is per site, and is to be multiplied by both coverages. The adsorbate's atoms vibrate harmonically on a rigid slab, with imaginary modes and those under 50 cm⁻¹ raised to that, which understates the entropy of what is loosely bound. They leave out the layer's own vibrations and the entropy of its arrangements. The products apart have no energy here, so no rise to them is counted.", "°C": [200, 300, 400], "forward": {"rev-vdW-DF2_zero_point_change_to_the_top_eV": -0.17, "rev-vdW-DF2_prefactor_over_the_top_at_300_°C_per_s": "1.2e+12", "log10_rate_constant_per_s": {"rev-vdW-DF2": [11.1, 11.3, 11.5], "r²SCAN+rVV10": [12.1, 12.1, 12.2], "optB88-vdW": [9.6, 10.1, 10.4], "RPBE": [7.5, 8.3, 8.9], "range": [4.6, 3.8, 3.3], "range_without_RPBE": [2.5, 2.0, 1.8]}}, "from_the_gas": {"about": "Of an ideal gas that is trapped at every collision, and then either leaves or takes this step, on 15 sites a nm². It assumes a free way to where the path begins, which may be a ready hole in the layer, so the real chance may be orders of magnitude lower.", "collisions_per_site_and_s_at_10_Pa": [4600.0, 4100.0, 3800.0], "log10_chance_per_collision_if_the_way_in_is_free": {"rev-vdW-DF2": [0.0, -0.1, -0.3], "r²SCAN+rVV10": [0.0, 0.0, 0.0], "optB88-vdW": [0.0, 0.0, -0.1], "RPBE": [-15.1, -13.3, -12.0], "range": [15.1, 13.3, 12.0], "range_without_RPBE": [0.0, 0.1, 0.3]}}}, "in_rev-vdW-DF2": {"apart": {"Ir(C2H4)2(Cp)*": "no bond to the slab", "H*": "H to 1 Ir"}, "along_the_path": {"before": {"eV_against_the_top_on_the_structures_mesh": -0.04, "parting_C14–H15_Å": 1.22, "bonded": "C to 1 Ir; H to 1 Ir"}, "top": {"eV_against_the_top_on_the_structures_mesh": 0.0, "parting_C14–H15_Å": 1.46, "bonded": "C to 1 Ir; H to 1 Ir"}, "after": {"eV_against_the_top_on_the_structures_mesh": -0.54, "parting_C14–H15_Å": 3.39, "bonded": "C to 1 Ir; H to 3 Ir"}}, "at_the_top": {"bonds_to_the_slab_Å": {"C14–Ir(s)": [2.1], "H15–Ir(s)": [1.78]}, "own_bonds_Å": {"Ir1–C2": 2.13, "Ir1–C5": 2.13, "C2–C5": 1.43, "Ir1–C8": 2.11, "Ir1–C11": 2.13, "C8–C11": 1.43, "Ir1–C14": 2.29, "Ir1–C16": 2.23, "C14–C16": 1.46, "Ir1–C18": 2.3, "C16–C18": 1.43, "Ir1–C20": 2.28, "C18–C20": 1.42, "Ir1–C22": 2.21, "C14–C22": 1.45, "C20–C22": 1.44}, "bader_charge_e": 0.03, "bader_charges_e": {"Ir1": 0.58, "C2": -0.11, "C5": -0.1, "C8": -0.11, "C11": -0.1, "C14": -0.19, "C16": -0.11, "C18": -0.08, "C20": -0.08, "C22": -0.11}, "work_function_eV": {"the_layer_alone": 4.5, "with_it": 4.02}, "wavenumbers_cm-1": "680i 27 30 40 64 73 132 149 156 206 217 224 247 305 346 372 438 453 523 544 564 581 608 771 774 786 799 807 812 815 835 865 885 895 903 950 966 973 979 989 1005 1041 1067 1137 1157 1163 1168 1172 1174 1264 1324 1362 1395 1416 1418 1458 1469 2962 2993 3000 3010 3038 3058 3082 3087 3100 3108 3134 3147", "to_the_nearest_spectators_Å": ["H10–H(l) 2.29", "H4–H(l) 2.61"], "structure_Å": "Ir1 0.00 0.00 3.71; C2 1.27 1.69 3.41; H3 0.72 2.54 3.00; H4 2.17 1.45 2.85; C5 1.18 1.39 4.81; H6 2.04 0.92 5.31; H7 0.59 2.03 5.47; C8 1.72 -1.19 3.44; H9 1.63 -1.86 2.58; H10 2.65 -0.60 3.44; C11 1.11 -1.53 4.69; H12 1.57 -1.23 5.63; H13 0.52 -2.45 4.76; C14 -1.58 -0.12 2.06; H15 -0.32 -0.03 1.34; C16 -1.82 1.02 2.93; H17 -1.81 2.06 2.59; C18 -2.17 0.56 4.24; H19 -2.44 1.19 5.09; C20 -2.04 -0.85 4.25; H21 -2.21 -1.50 5.11; C22 -1.63 -1.28 2.94; H23 -1.48 -2.31 2.61; Ir(s) -1.45 -0.12 -0.03; H(l) 4.29 -1.88 2.49; H(l) 4.28 2.95 2.48"}}, "notes": ["On the clean face's lowest proposed path DFT found no saddle, as it only falls towards the products, so there is no top to compare.", "Ir(C2H4)2(Cp)* is bound differently on the clean face (C to 1 Ir), so the two faces' values are of unlike states.", "In RPBE the reactant lies above the free molecule at this structure, so barriers and rates from that state mean little there."], "doubts": ["The barrier to getting through the layer from the gas has no estimate here, and may be what limits this step."], "run_times": ["a search for a fragment's layers with the learned potential PET-MAD (230 atoms): 4,885 s on 16 vCPUs (AMD EPYC).", "anneals by molecular dynamics, and relaxations with a learned potential, and not DFT (170 atoms): 148 s on one shared H100.", "relaxations with a learned potential, and not DFT (170 atoms): 1 s on one shared H100.", "rev-vdW-DF2 relaxation of a slab in our DFT code, 4 runs (170 atoms): 290 to 382 s each on 16 vCPUs (AMD EPYC).", "a run of our DFT code that needed more memory, 2 runs (170 to 193 atoms): 323 to 379 s each on 16 vCPUs (AMD EPYC, Intel Xeon).", "rev-vdW-DF2 single point on a slab in our DFT code, with a search for lower electronic states, 2 runs (170 to 193 atoms): 822 to 1,182 s each on 32 vCPUs (AMD EPYC).", "a search for a fragment's poses with the learned potential PET-MAD (173 atoms): 1,392 s on 16 vCPUs (AMD EPYC).", "a search for a step's saddles with the learned potential PET-MAD, 2 runs (173 to 193 atoms): 2,636 to 4,190 s each on 16 vCPUs (AMD EPYC).", "a search for a fragment's poses among spectators with the learned potential PET-MAD (193 atoms): 829 s on 16 vCPUs (AMD EPYC).", "rev-vdW-DF2 search for a saddle and its ends in our DFT code, with the learned potential PET-MAD choosing the steps (193 atoms): 6,181 s on 16 vCPUs (Intel Xeon).", "r²SCAN+rVV10 single point on a slab in our DFT code, with a search for lower electronic states, 2 runs (170 to 193 atoms): 847 to 890 s each on 16 vCPUs (AMD EPYC).", "optB88-vdW single point on a slab in our DFT code, with a search for lower electronic states, 2 runs (170 to 193 atoms): 232 to 274 s each on 16 vCPUs (AMD EPYC).", "RPBE single point on a slab in our DFT code, with a search for lower electronic states, 2 runs (170 to 193 atoms): 192 to 286 s each on 16 vCPUs (AMD EPYC).", "rev-vdW-DF2 single point on a slab in our DFT code, with a search for lower electronic states (170 atoms): 249 s on 16 vCPUs (Intel Xeon).", "rev-vdW-DF2 force constants of an adsorbate by finite differences in our DFT code, 4 runs (193 atoms): 2,790 to 8,650 s each on 16 vCPUs (Intel Xeon)."]}